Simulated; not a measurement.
{"formula": "CaGe2O5", "space_group": "P-1", "property": "point defect", "of": {"defect": "F on O's site", "site": ["O", "2i", 0.068, 0.9299, 0.2459]}, "method": {"name": "r²SCAN supercell at one k-point, searched from several starting structures in PBEsol, corrected for its size, and set against HSE06's band edges", "program": "VASP 6.6.1, with our DFT code for the band edges and the permittivity, and pydefect 0.10.1 for the correction", "known_error": "Twenty donors' levels were 0.15 eV from measured ones on average, but the seven deeper than 0.1 eV were 0.4 off and the worst 1.4; formation energies were 0.5 eV off for Schottky and Frenkel pairs, nearly all in halides, and a like calculation of neutral oxygen vacancies was 0.8 eV off."}, "notes": ["Charges from +1 to −1 were calculated, in a supercell of 80 atoms whose images lie 9.9 Å apart. There, at one mean-value k-point, away from Γ, VASP relaxed ten defect structures with PBEsol, and then, with r²SCAN, the best at each charge that the defect held. A relaxation stops, often at its first step in the second functional, once it is predicted to gain under 4 meV more in the first or 8 meV in the second, and that gain is counted. One that runs out of steps may have up to 50 meV left. The size correction (after Kumagai and Oba) uses a static permittivity of 10.7 to 12.1 by axis. Of three sites it is on the one that is lowest at a charge of +1, by 0.45 and 0.81 eV in PBEsol. Its other charges were started only there, and on another site its levels may differ. Of the five sites that O has, only three were calculated.", "The remaining notes are on the crystal's structure and ground state.", "The gap in r²SCAN is typically 20 to 30% too narrow, by our tests."], "caution": "Some of these results are doubtful; see the notes after them.", "values": {"host_band_gap_eV": 4.62, "stable_charges": [1, 0], "further_charges_may_be_stable": true, "transition_levels": [{"charges": "+1/0", "above_valence_band_eV": null, "below_conduction_band_eV": null}], "formation_energy_with_fermi_level_at_valence_band_top_eV": {"+1": -2.36, "0": null, "-1": 6.69}, "formation_energy_with_fermi_level_in_mid_gap_eV": -0.05, "growth_for_these_energies": {"favours_the_defect": "most", "chemical_potentials_from_elements_at_0_K_eV": {"F": -4.05, "O": -2.73}, "in_equilibrium_with": ["elemental Ge", "solid CaF₂ from the Materials Project", "solid GeO₂ from the Materials Project"]}, "unpaired_electrons": {"+1": 0, "0": 1}}, "structure": {"cell": {"a": 5.424, "b": 5.536, "c": 6.882, "alpha": 105.19, "beta": 101.96, "gamma": 106.73}, "sites": [["Ca", "2i", 0.3387, 0.6807, 0.2308], ["Ge", "1a", 0, 0, 0], ["Ge", "1b", 0, 0, 0.5], ["Ge", "2i", 0.3113, 0.6807, 0.7421], ["O", "2i", 0.068, 0.9299, 0.2459], ["O", "2i", 0.0787, 0.6851, 0.8849], ["O", "2i", 0.2597, 0.3571, 0.5812], ["O", "2i", 0.3, 0.8867, 0.589], ["O", "2i", 0.3777, 0.2346, 0.0656]], "relaxed_in": "r²SCAN", "starting_structure": "a measured one from the Crystallography Open Database"}, "ground_state": {"method": "r²SCAN", "program": "our DFT code", "energy_above_hull_meV_per_atom": 0, "magnetic_order": "none"}, "notes_on_the_results": {"notes": ["Aligned by the mean electrostatic potential, HSE06's valence-band top lies 0.84 eV below r²SCAN's, and its conduction-band bottom 0.33 eV above r²SCAN's, whose gap is 3.46 eV with the supercell's settings. Unless it is said below, a deep level stays put while those edges move, so its depth changes by that edge's shift.", "It isn't known whether the defect can turn negative.", "At a charge of +1, it has 2 Ge at 1.97 Å and 1 Ca at 2.37 Å, where O had 2 Ge at 1.82 Å and 1 Ca at 2.29 Å. At a charge of 0 the defect has the localised electron. 40% of its orbital is on one Ge, with 33% in all on four O nearby. The Ge's 5 bonds to O, of 1.78 to 1.92 Å, lengthen by between 0.02 and 0.18 Å, and its bond to F, of 1.96 Å, lengthens by 0.23 Å.", "At a charge of −1 it or the atoms near it can rearrange, but the best such structure that was found misses being stable by 0.13 eV where it comes nearest: it has 1 Ge at 1.82 Å and 1 Ca at 2.26 Å, where O had 2 Ge at 1.82 Å and 1 Ca at 2.29 Å, and lies 0.5 Å off the site.", "The following capture's numbers are only for information, and aren't settled, since the energy of one of its two charges isn't. At a charge of 0 the defect can capture a hole from the valence-band top, which frees 4.30 eV. The atoms then move, by 2.6 amu^½ Å in mass-weighted distance, and give 1.60 eV to phonons, so the emission peaks at 2.70 eV. Of that relaxation, 0.36 eV is the correction for the cell's size, mostly for the ions' polarisation beyond it. The motion and its forces are only those within the cell. By the forces that set off that motion, the phonons' mean energy is 65 meV, and so the Huang–Rhys factor is 24. That makes the band 0.76 eV wide at half its height in the cold, and 0.82 eV at 300 K. The two states' parabolas cross 1.1 eV up, which is the classical barrier to capture without light. Any error in HSE06's gap passes into these energies.", "At a charge of 0 the electron is loosely trapped. In our tests such ones came out up to 1.1 eV deeper than in HSE06, so that charge's energy and levels aren't settled.", "These numbers aren't settled, and are only for information. With the Fermi level at the valence-band top, the formation energy came out at 1.94 eV at a charge of 0. A localised carrier's energy is from an orbital of the distorted cell without it, and moves with its band edge from r²SCAN to HSE06. Counted from the valence-band top, the runs put the level (+1/0) at 4.30 eV.", "F₂ and O₂ are taken as no richer than at 1000 K and 1 bar, and all else is at 0 K. With the Fermi level less than 2.36 eV above the valence-band top its energy is below zero, so it would form until it had pushed the Fermi level back.", "Only the nearest neighbours are listed, so longer bonds may be left out. HSE06 often makes so wide a gap too narrow, by a few tenths of an eV or, in the widest, by over 2 eV, so levels may lie further from one edge or both than is given, and one just inside the true gap may be missed. The edges' error also passes into the formation energies of charged states, and of those with a shallow or localised carrier.", "Another form of this crystal is 2 meV per atom lower, so this one may be unstable to a distortion that this supercell can't hold."]}, "run_times": {"this_property": ["Our DFT code, r²SCAN single point (16 atoms, 60 k-points): 7 s on 4 vCPUs (AMD EPYC).", "Our DFT code, HSE06 single point with band energies (16 atoms, 36 k-points, bands at 1 k-point): 27 s on 16 vCPUs (AMD EPYC).", "Our DFT code, r²SCAN single point with band energies (16 atoms, 120 k-points, bands at 4 k-points): 8 s on 16 vCPUs (AMD EPYC).", "Our DFT code, r²SCAN DFPT Γ-point phonons, permittivity and Born charges with their ground state (16 atoms, 60 k-points, 60-point k-mesh for the density and further k-points of its own for the field's response): 38 s on 16 vCPUs (AMD EPYC).", "pydefect, finite-size charge corrections, 13 runs: 2 to 5 s each on 4 vCPUs (AMD EPYC), summing to 40 s.", "Its runs, timed or not, include those on the perfect crystal, and any on an element, but not those behind its hull of competing phases."]}}